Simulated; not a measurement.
{"formula": "Mg8Rh2In", "space_group": "C2/m", "property": "electric field gradients and quadrupole couplings", "method": {"name": "r²SCAN", "program": "dft", "known_error": "In our tests on 74 crystals, 83 quadrupole couplings of various elements lay typically 10% from the measured ones, and within 25% four times in five, though small ones can be far off."}, "notes": ["The gradients are for atoms at rest. Vzz is the tensor's principal value of largest size. A coupling is the size of eQVzz/h, for the isotope's tabulated quadrupole moment Q (Stone, IAEA, INDC(NDS)-0833, 2021). A site's number counts its element's sites in the structure's order.", "Spin–orbit coupling is left out, which can move the gradients at and beside In. In our tests it moved some heavy elements' by next to nothing, and Bi's in Bi₂Se₃ by over half."], "caution": "Some of these results are doubtful; see the notes after them.", "values": {"sites": {"Mg1": {"Vzz_1e21_V_per_m2": -2.65, "asymmetry": 0.84, "isotope": "25Mg", "quadrupole_coupling_size_MHz": 12.8, "highest_NQR_line_MHz": 3.47}, "Mg2": {"Vzz_1e21_V_per_m2": 0.96, "asymmetry": 0.56, "isotope": "25Mg", "quadrupole_coupling_size_MHz": 4.63, "highest_NQR_line_MHz": 1.32}, "Mg3": {"Vzz_1e21_V_per_m2": -1.41, "asymmetry": 0.9, "isotope": "25Mg", "quadrupole_coupling_size_MHz": 6.78, "highest_NQR_line_MHz": 1.82}, "Rh": {"Vzz_1e21_V_per_m2": null}, "In": {"Vzz_1e21_V_per_m2": -2.86, "asymmetry": 0.0, "Vzz_axis": "along a", "isotope": "115In", "quadrupole_coupling_size_MHz": 53.4, "highest_NQR_line_MHz": 8.89}}}, "structure": {"cell": {"a": 8.14, "b": 11.735, "c": 4.85, "beta": 101.23}, "sites": [["Mg", "4g", 0, 0.256, 0], ["Mg", "4i", 0.3712, 0, 0.1768], ["Mg", "8j", 0.1876, 0.1367, 0.5681], ["Rh", "4h", 0, 0.3296, 0.5], ["In", "2a", 0, 0, 0]], "relaxed_in": "r²SCAN", "starting_structure": "a calculated one from the Alexandria database"}, "ground_state": {"method": "r²SCAN", "program": "dft", "energy_above_hull_meV_per_atom": 89, "magnetic_order": "none"}, "notes_on_the_results": {"notes": ["In 10²¹ V/m², Vzz comes out as −0.57 (asymmetry 0.33) at Rh. That isn't given as a value, since it changes much with the k-points.", "At In, a coarser mesh of k-points changes the gradient by 13%.", "By Löwdin's projections, In's p orbital along the axis of Vzz holds 1.30 electrons, and the two across it 1.25 each on average. These counts move charge from anions to cations, so they compare only between sites with like neighbours, and to about 0.03 electron. In our tests an imbalance of under 0.2 electron followed the gradient poorly.", "At Mg1, Mg2 and Mg3, a coarser mesh of k-points may change the gradient by up to a quarter, or by 0.04 × 10²¹ V/m² where it is small.", "Where the asymmetry is near 1, Vzz's sign and axis say little."]}, "run_times": {"this_property": ["r²SCAN single point with electric field gradients, 2 runs (11 atoms): 15 s (441 k-points) and 21 s (896 k-points) on 16 vCPUs (AMD EPYC).", "r²SCAN single point (11 atoms, 441 k-points): 22 s on 16 vCPUs (AMD EPYC).", "Together these used 15 vCPU-minutes."]}}